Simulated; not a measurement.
{"formula": "RbLiLu2O4", "space_group": "Cmcm", "property": "relaxed structure and formation energy", "method": {"name": "r²SCAN", "program": "dft", "known_error": "On oxides and halides in our tests, it missed measured formation enthalpies by 0.07 eV per atom and volumes by 1% on average. Its competing phases and elements may have used any of our builds. Put on one zero, their energies agreed within 0.13 meV per atom in nine of ten, but about one magnetic run in fifty ended in another state."}, "notes": ["A learned potential took the relaxation's first steps, and DFT finished it. No distortion of lower symmetry was looked for, except any that an order of spins or orbitals brings, so the crystal may be unstable against one.", "The hull is built from a list of measured and predicted phases of these elements, in the same method. Most of those were relaxed by a learned potential and then loosely by DFT, which in a few left the potential's cell as it was.", "A label such as O1 counts that element's sites, in the structure's order.", "The formation energy is relative to bcc Rb, bcc Li, hcp Lu (ferromagnetic in r²SCAN, unlike the real metal; the moments lower that metal by about 25 meV per Lu atom) and O₂ molecules.", "Our list of phases has no other structure of this formula, so none was compared.", "The gap in r²SCAN is typically 20 to 30% too narrow, by our tests."], "structure": {"cell": {"a": 3.377, "b": 11.397, "c": 11.439}, "sites": [["Rb", "4c", 0, 0.0995, 0.25], ["Li", "4c", 0, 0.8179, 0.25], ["Lu", "8f", 0, 0.3652, 0.0587], ["O", "4a", 0, 0, 0], ["O", "4c", 0, 0.3981, 0.25], ["O", "8f", 0, 0.251, 0.5987]], "relaxed_in": "r²SCAN", "before_relaxation": {"source": "a guess, made by putting other elements into another crystal's structure, and relaxing or resizing it with learned potentials", "space_group": "Cmcm", "cell": {"a": 3.383, "b": 11.381, "c": 11.411}, "sites": [["Rb", "4c", 0, 0.0982, 0.25], ["Li", "4c", 0, 0.8167, 0.25], ["Lu", "8f", 0, 0.3656, 0.0584], ["O", "4a", 0, 0, 0], ["O", "4c", 0, 0.3971, 0.25], ["O", "8f", 0, 0.2509, 0.5986]]}}, "values": {"formation_energy_eV_per_atom": -3.065, "energy_above_hull_meV_per_atom": 0, "cohesive_energy_eV_per_atom": 5.86, "band_gap_eV": 4.05, "gap_is_direct": false, "least_direct_gap_eV": 4.08, "density_g_per_cm3": 7.64, "volume_Å3_per_atom": 13.76, "magnetic_order": "none", "dimensions_of_bonding": 3, "is_polar": false, "nearest_neighbours_Å": {"Li–O": 1.9, "Lu–O": 2.19, "Rb–O": 2.85}, "neighbours": {"Rb": "8 O (2 at 2.85, 4 at 2.96 and 2 at 3.08 Å) and 2 Li at 3.01 Å [1 more O at 3.40 Å]", "Li": "4 O (2 at 1.90 and 2 at 1.92 Å) [LiO₄, with angles of 101, 123 and 131°]", "Lu": "6 O (2 at 2.19, 2 at 2.22 and 2 at 2.38 Å) [LuO₆ octahedron, angles 79 to 101°]", "O1": "4 Lu at 2.38 Å and 2 Rb at 3.08 Å", "O2": "2 Li at 1.92 Å (123° apart), 2 Lu at 2.22 Å and 2 Rb at 2.85 Å", "O3": "1 Li at 1.90 Å, 3 Lu (2 at 2.19 and 1 at 2.22 Å) and 2 Rb at 2.96 Å"}, "shortest_distances_of_other_pairs_Å": {"Li–Lu": 2.82, "Lu–Lu": 3.35, "Rb–Rb": 3.38, "Li–Li": 3.38, "Rb–Lu": 3.74}, "lowest_mixture_of_other_formulas": [{"formula": "LiLuO2", "space_group": "Pnma", "share_of_atoms": 0.5, "formation_energy_eV_per_atom": -3.183, "structure_is_by_analogy": true}, {"formula": "RbLuO2", "space_group": "P6_3/mmc", "share_of_atoms": 0.5, "formation_energy_eV_per_atom": -2.948, "structure_is_by_analogy": true}], "energy_above_that_mixture_meV_per_atom": 0}, "notes_on_the_results": {"notes": ["Through its 4 O, Li shares edges with 4 Lu, and corners with 2 Li (Li–O–Li 123°) and 2 Lu. Through its 6 O, Lu shares edges with 2 Li and 5 Lu, and corners with 1 Li and 3 Lu (Lu–O–Lu 161 to 180°). That count leaves out Rb.", "The RbLuO₂ in the mixture lies 2 meV per atom below a measured form, which is in space group R-3m (COD 1528053).", "The relaxed crystal is itself among the listed phases, one built by analogy with a form of RbLiLa₂O₄.", "No moments survive from a start with parallel spins.", "The band gap is indirect, from Γ to the zone-boundary point k = (0, 1, 0). The least direct gap lies at the zone-boundary point k = (0, 1, 0). Here k is in the reciprocal axes of the conventional cell."]}, "run_times": {"relaxation_and_ground_state": ["The learned potential PET-MAD, first guess at the structure, which DFT may not use (16 atoms): 12 s on 4 vCPUs (Intel Xeon).", "r²SCAN single point, 2 runs (16 atoms): 21 s (48 k-points, spin-polarised) and 28 s (192 k-points) on 4 vCPUs (Intel Xeon).", "r²SCAN relaxation (16 atoms, 48 k-points, 5 steps): 16 s on 4 vCPUs (Intel Xeon).", "r²SCAN single point with band energies (16 atoms, 48 k-points, bands at 70 k-points): 14 s on 16 vCPUs (Intel Xeon).", "r²SCAN single point with band energies (16 atoms, 48 k-points, bands at 15 k-points): 16 s on 4 vCPUs (Intel Xeon).", "Together these used 9.9 vCPU-minutes."]}}